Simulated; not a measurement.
{"formula": "MgNiIn", "space_group": "Pnma", "property": "Bader charges", "method": {"name": "r²SCAN, with Bader's analysis of the density", "program": "our DFT code", "known_error": "In our tests on over 100 crystals, our DFT code's and VASP's mean charges of an element differed by 0.01 e in the median, and by about 0.3 e at most, in perchlorates, where our DFT code's match a calculation with all the electrons."}, "notes": ["A Bader charge is not an oxidation state: in a salt it's usually smaller, and in an alloy it also counts how the atoms share the space.", "Our own script averages the atoms' charges, and gives any maximum of the density on a bond between two like atoms of a non-metal or metalloid to those atoms.", "Electrons between the atoms, as in an electride, count as an atom's unless the density has a maximum there."], "structure": {"cell": {"a": 8.451, "b": 4.336, "c": 6.156}, "sites": [["Mg", "4c", 0.1191, 0.25, 0.2269], ["Ni", "4c", 0.3926, 0.25, 0.9861], ["In", "4c", 0.152, 0.25, 0.7249]], "relaxed_in": "r²SCAN", "starting_structure": "a calculated one from the Open Quantum Materials Database"}, "values": {"mean_charges_e": {"Mg": 1.52, "Ni": -1.13, "In": -0.39}, "mean_basin_volumes_Å3": {"Mg": 7.2, "Ni": 20.4, "In": 28.7}}, "ground_state": {"method": "r²SCAN", "program": "our DFT code", "energy_above_hull_meV_per_atom": 31, "magnetic_order": "none"}, "notes_on_the_results": {"notes": ["The remaining notes are on the crystal's structure and ground state.", "The crystal lies 31 meV per atom above another structure of this formula, one from Alexandria in space group Fddd."]}, "run_times": {"this_property": ["Our DFT code, r²SCAN single point with Bader charges (12 atoms, 384 k-points): 83 s on 4 vCPUs (Intel Xeon)."]}}